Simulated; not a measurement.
{"formula": "LiScS2", "space_group": "R-3m", "property": "orbital make-up of the electronic states", "method": {"name": "r²SCAN, with Löwdin's projections of the states", "program": "our DFT code", "known_error": "In our tests on 61 crystals, our DFT code and VASP agreed within 0.05 eV on a centre and 1 point on a share nine times in ten, but another choice of orbitals often changes a share by 10 to 60% of itself, and typically moves a centre by 0.1 eV, or by 0.3 for an early metal's d and 0.7 for a metal's p."}, "notes": ["Our DFT code projects the states on free atoms' orbitals, made orthogonal by Löwdin's method, and our own script averages over energy, so counts and shares are approximate.", "A shell's centre is the mean energy of the middle 80% of its filled states, over all its element's atoms, and its marks are the means around their 10% and 90% points. Its count includes its share of the bonds, so a formally empty shell has one too.", "Energies are from the valence-band top, and states are counted down to −17 eV. A shell may have gaps between its marks, so its centre is a mean and needn't be a level. Weight in a distant band can pull a mark far out, and the centre too.", "The shares of the highest filled and the lowest empty state are means over any states that are degenerate with them. Those within 0.3 eV can differ, since a flatter band nearby can outweigh that state.", "The rest of the states lies in shells that aren't named, such as most elements' outer s, or in no orbital, as between the atoms. Most metals' empty p shells aren't projected on, so their neighbours' counts and shares take in part of that weight.", "The d shell of Sc is wide enough to take in part of the neighbours' states, so its weight in the filled states can be too high.", "The remaining notes are on the crystal's structure and ground state.", "The gap in r²SCAN is typically 20 to 30% too narrow, by our tests."], "values": {"filled_shells": {"Sc 3d": {"electrons_per_atom": 1.6, "centre_eV": null, "lower_mark_eV": null, "upper_mark_eV": -1.3}, "S 3p": {"electrons_per_atom": 5.0, "centre_eV": -2.12, "lower_mark_eV": -3.6, "upper_mark_eV": -0.8}}, "shares_within_0.3_eV_of_the_valence_band_top_percent": {"S 3p": 96, "Sc 3d": 2, "the rest": 1}, "shares_within_0.3_eV_of_the_conduction_band_bottom_percent": {"Sc 3d": 83, "S 3p": 8, "the rest": 9}, "shares_of_the_highest_filled_state_percent": {"S 3p": 99, "the rest": 1}, "shares_of_the_lowest_empty_state_percent": {"Sc 3d": 84, "S 3p": 7, "the rest": 9}}, "structure": {"cell": {"a": 3.691, "c": 18.228}, "sites": [["Li", "3a", 0, 0, 0], ["Sc", "3b", 0, 0, 0.5], ["S", "6c", 0, 0, 0.2466]], "relaxed_in": "r²SCAN", "starting_structure": "a calculated one from the Materials Project"}, "ground_state": {"method": "r²SCAN", "program": "our DFT code", "energy_above_hull_meV_per_atom": 0, "magnetic_order": "none"}, "notes_on_the_results": {"notes": ["Part of Sc 3d lies far down, among the s bands, which pull its lower mark down to −9.1 eV, and can pull its centre too, which comes out at −2.70 eV, so neither is given as a value."]}, "run_times": {"this_property": ["Our DFT code, r²SCAN single point with density of states (4 atoms, 8×8×8 k-mesh, 18×18×18 k-mesh for the density of states): 14 s on 4 vCPUs (AMD EPYC)."]}}